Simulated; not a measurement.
{"formula": "Cs2NaNbI6", "space_group": "Fm-3m", "property": "relaxed structure and formation energy", "method": {"name": "r²SCAN+rVV10", "program": "our DFT code"}, "notes": ["A learned potential took the relaxation's first steps, and DFT finished it. No distortion of lower symmetry was looked for, except any that an order of spins or orbitals brings, so the crystal may be unstable against one.", "The values with spin–orbit coupling rest on a further run, with no atom moved and the spins started along c. All the others leave it out. In our tests on six compounds, our DFT code and VASP differed by 0.01 eV per atom on average in the coupling's effect on the formation energy.", "The hull is built from a list of measured and predicted phases of these elements, in the same method. Most of those were relaxed by a learned potential and then loosely by DFT, which in a few left the potential's cell as it was.", "In our tests the cohesive energies of 22 transition metals missed by 0.4 eV per atom on average, and a compound carries its elements' errors in proportion.", "The formation energy is relative to bcc Cs, bcc Na, bcc Nb and solid I₂.", "Our list of phases has no other structure of this formula, so none was compared.", "Its gap is called direct or indirect in the zone of the magnetic cell, which is twice as large as the crystal's primitive cell and folds its bands.", "Without a U, the gap in r²SCAN+rVV10 of a compound with moments on an open d shell can be several times too narrow.", "r²SCAN+rVV10 can choose the wrong magnetic order, or give one to a crystal that really has none."], "caution": "Some of these results are doubtful; see the notes after them.", "values": {"formation_energy_eV_per_atom": -1.238, "energy_above_hull_meV_per_atom": 42, "cohesive_energy_eV_per_atom": 3.06, "band_gap_eV": 0.45, "gap_is_direct": false, "least_direct_gap_eV": 0.58, "density_g_per_cm3": 4.59, "volume_Å3_per_atom": 41.4, "magnetic_order": "antiferromagnetic", "kind_of_order_is_decided_in_this_method": false, "net_moment_μB_per_formula_unit": 0.0, "formation_energy_with_spin_orbit_eV_per_atom": -1.223, "band_gap_with_spin_orbit_eV": 0.43, "dimensions_of_bonding": 3, "is_polar": false, "nearest_neighbours_Å": {"Nb–I": 2.85, "Na–I": 3.07, "Cs–I": 4.18}, "neighbours": {"Cs": "12 I at 4.18 Å [CsI₁₂ cuboctahedron]", "Na": "6 I at 3.07 Å [NaI₆ octahedron]", "Nb": "6 I at 2.85 Å [NbI₆ octahedron]", "I": "1 Nb at 2.85 Å, 1 Na at 3.07 Å and 4 Cs at 4.18 Å"}, "lowest_mixture_of_other_formulas": [{"formula": "Cs3Nb2I9", "space_group": "P6_3/mmc", "share_of_atoms": 0.7, "formation_energy_eV_per_atom": -1.15, "structure_is_from": "the Materials Project"}, {"formula": "NaI", "space_group": "Fm-3m", "share_of_atoms": 0.2, "formation_energy_eV_per_atom": -1.472, "structure_is_from": "the Materials Project"}, {"formula": "CsI", "space_group": "Pm-3m", "share_of_atoms": 0.1, "formation_energy_eV_per_atom": -1.802, "structure_is_from": "the Materials Project"}], "energy_above_that_mixture_meV_per_atom": 42}, "structure": {"cell": {"a": 11.831}, "sites": [["Cs", "8c", 0.25, 0.25, 0.25], ["Na", "4a", 0, 0, 0], ["Nb", "4b", 0.5, 0.5, 0.5], ["I", "24e", 0.2592, 0, 0]], "relaxed_in": "r²SCAN+rVV10", "before_relaxation": {"source": "a calculated one from the Alexandria database", "space_group": "Fm-3m", "cell": {"a": 12.082}, "sites": [["Cs", "8c", 0.25, 0.25, 0.25], ["Na", "4a", 0, 0, 0], ["Nb", "4b", 0.5, 0.5, 0.5], ["I", "24e", 0.2625, 0, 0]]}}, "notes_on_the_results": {"notes": ["Through its 6 I, Na shares corners with 6 Nb. Through its 6 I, Nb shares corners with 6 Na. That count leaves out Cs.", "The magnetic order is undecided, since the lowest states are too close to rank with confidence.", "A distortion to a lower symmetry shifts atoms by up to 0.01 Å, which is averaged out in the structure that is given."], "on_the_method": {"known_error": "On compounds with a large volume per atom in our tests, it missed measured formation enthalpies by 0.06 eV per atom and volumes by 1.7% on average. Its competing phases and elements may have used any of our builds. Put on one zero, their energies agreed within 0.13 meV per atom in nine of ten, but about one magnetic run in fifty ended in another state."}}, "run_times": {"relaxation_and_ground_state": ["The learned potential PET-MAD, first guess at the structure, which DFT may not use (10 atoms): 17 s on 4 vCPUs (Intel Xeon).", "Our DFT code, r²SCAN+rVV10 single point, 8 runs (10 atoms): from 11 s (4×4×4 k-mesh, light settings) to 56 s (4×4×4 k-mesh, spin-polarised, light settings) on 4 vCPUs (Intel Xeon), summing to 4.4 min.", "Our DFT code, r²SCAN+rVV10 single point, 5 runs (20 atoms, spin-polarised): from 14 s (32 k-points, light settings) to 59 s (60 k-points) on 16 vCPUs (Intel Xeon), summing to 2.4 min.", "Our DFT code, r²SCAN+rVV10 relaxation, 8 runs (spin-polarised): from 15 s (10 atoms, 6×6×6 k-mesh, 2 steps) to 38 s (20 atoms, 36 k-points, 5 steps) on 16 vCPUs (Intel Xeon), summing to 3.0 min.", "Our DFT code, r²SCAN+rVV10 single point with band energies, 3 runs (20 atoms, spin-polarised): from 50 s (18 k-points, bands at 12 k-points) to 2.5 min (60 k-points, bands at 85 k-points) on 16 vCPUs (Intel Xeon), summing to 4.4 min.", "Our DFT code, r²SCAN+rVV10+SOC single point with band energies (20 atoms, 18 k-points, bands at 12 k-points): 3.0 min on 16 vCPUs (Intel Xeon).", "Together these used 3.7 vCPU-hours."]}}